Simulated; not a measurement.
{"material": "PtSeTe on SnS", "family": "stacked monolayers of unlike semiconductors", "design": {"first": "SnS", "second": "PtSeTe"}, "what": "The band offsets of one monolayer on another. The barrier for an electron is the second sheet's conduction edge less the first's, and for a hole the first's valence edge less the second's. Where a sheet's two faces are of different elements, the one named last faces the other sheet. A polar sheet's free structure may be given either way up. No sheet's stability was tested. Structures are Cartesian, in Å.", "method": "The programs are VASP 6.6.1 (our patched build r9) and our DFT code, both without spin polarisation. Each free sheet is relaxed in r²SCAN+rVV10 in VASP, within its structure type, after a rough relaxation in PBEsol. Its band edges against the vacuum are from HSE06 in VASP, plus a shift by spin–orbit coupling. Its r²SCAN edges, which are given for comparison, are also VASP's, without the coupling. For SnS, the spin–orbit shift is from r²SCAN in VASP. For PtSeTe, the spin–orbit shift is from r²SCAN in VASP. The rise in the vacuum level across PtSeTe is from HSE06 in VASP, without the coupling. A slightly strained common cell gives the spacing, the binding and the dipole that joining makes, which is added to the offsets. The stack is relaxed in r²SCAN+rVV10 in VASP, with no dipole correction, and then in our DFT code, with a dipole correction, to forces of 0.03 eV/Å. Its binding and dipole are from single points in r²SCAN+rVV10 in our DFT code, with a dipole correction and without spin–orbit coupling. The common cell stands for a twisted or incommensurate stack, on which the spacing and binding depend. The sheets' mixing of states and screening of each other are left out, as are excitons, and an alloy is one ordered cell. The check against measurements used only VASP, with spin–orbit shifts from r²SCAN, so the steps in our DFT code are untested against measurement.", "check_against_measurements": {"summary": "No barrier for electrons was scored against a measurement in this family. Five between dichalcogenides of Mo, W or Pt were missed by 0.07 eV on average (Baranowski 2017, Li 2021, Catanzaro 2023, Zhao 2024, Zhang 2025). The one that was found for another sheet, from MoS₂ into BN, is converted from two measurements for holes that disagree (Xing 2020, Huberich 2026), and the calculation is 1.3 eV under their mean. The barrier for holes failed its check, mostly through doubtful measurements that it missed by up to 2.8 eV, as from WSe₂ into SnS₂ (Zribi 2019). It was 0.4 to 0.5 eV too small into BN from three dichalcogenides (Ulstrup 2019, Sushko 2020, Magorrian 2022), and 0.4 too large from MoSe₂ into PbI₂ (Xiao 2020). From WS₂ into GaS it is 0.97 eV, against 0.58 for stoichiometric GaS and 0.92 for a sulphur-poor film (Lu 2021). The least change below is a guess from those misses. No binding energy was checked.", "properties": {"barrier for electrons": {"bar": "unchecked", "least_change_taken_as_resolved": "0.6 eV"}}, "failed": {"barrier for holes": "an error in a change of 1.12 eV, against a bar of 0.35 and 1.07 for predicting no change, mostly through three doubtful measurements among nine"}}, "caution": "Some of these results are doubtful; see the notes after them.", "first": {"name": "SnS", "formula": "SnS", "structure_type": "puckered, like black phosphorus", "edges_against_the_facing_vacuum_eV": {"r2SCAN": {"valence": -4.925, "conduction": -3.03}, "HSE06": {"valence": -5.128, "conduction": -2.912}, "HSE06_with_spin_orbit_shift": {"valence": -5.123, "conduction": -2.997}}, "edges_in_this_cell's_zone": ["0.56 Å⁻¹ from Γ", "0.66 Å⁻¹ from Γ"], "gap_eV": 2.126, "least_direct_gap_eV": 2.324, "vacuum_rise_from_far_to_facing_side_eV": -0.0, "before_relaxing": {"symbols": ["Sn", "S", "Sn", "S"], "cell": [[4.026, 0.0, 0.0], [0.0, 4.4408, 0.0], [0.0, 0.0, 16.5864]], "positions": [[0.0, 0.177632, 9.5864], [2.013, 2.042768, 9.5864], [2.013, 2.398032, 7.0], [0.0, -0.177632, 7.0]]}, "relaxed": {"symbols": ["Sn", "S", "Sn", "S"], "cell": [[3.966142, 0.0, 0.0], [0.0, 4.347258, 0.0], [0.0, 0.0, 16.953471]], "positions": [[0.0, 0.215361, 9.953471], [1.983071, 1.958268, 9.53263], [1.983071, 2.38899, 7.0], [0.0, 4.131897, 7.420841]]}}, "second": {"name": "PtSeTe", "formula": "PtTeSe", "structure_type": "octahedra, like CdI₂", "edges_against_the_facing_vacuum_eV": {"r2SCAN": {"valence": -4.976, "conduction": -3.849}, "HSE06": {"valence": -5.115, "conduction": -3.682}, "HSE06_with_spin_orbit_shift": {"valence": -4.844, "conduction": -3.713}}, "edges_in_this_cell's_zone": ["Γ", "0.82 Å⁻¹ from Γ"], "gap_eV": 1.131, "least_direct_gap_eV": 1.656, "vacuum_rise_from_far_to_facing_side_eV": -0.883, "before_relaxing": {"symbols": ["Se", "Pt", "Te"], "cell": [[3.6608, 0.0, 0.0], [-1.8304, 3.170346, 0.0], [0.0, 0.0, 17.188142]], "positions": [[-0.0, 2.113564, 7.0], [0.0, 0.0, 8.444454], [1.8304, 1.056782, 10.188142]]}, "relaxed": {"symbols": ["Se", "Pt", "Te"], "cell": [[3.832608, 0.0, 0.0], [-1.916304, 3.319136, 0.0], [0.0, 0.0, 16.727501]], "positions": [[-0.0, 2.212757, 7.0], [-0.0, 0.0, 8.309944], [1.916304, 1.106379, 9.727501]]}}, "alignment": "type I, with both carriers lowest in PtSeTe", "barriers_from_first_into_second_eV": {"electron": -0.645, "hole": -0.35}, "stack": {"principal_strains": [[0.009, -0.0167], [0.0176, -0.0088]], "spacing_A": 3.305, "rigid_binding_meV_per_A2": 20.96, "rise_of_second_sheet_by_the_dipole_eV": 0.071, "before_relaxing": {"symbols": ["Sn", "S", "Sn", "S", "Sn", "S", "Sn", "S", "Sn", "S", "Sn", "S", "Sn", "S", "Sn", "S", "Sn", "S", "Sn", "S", "Sn", "S", "Sn", "S", "Se", "Pt", "Te", "Se", "Pt", "Te", "Se", "Pt", "Te", "Se", "Pt", "Te", "Se", "Pt", "Te", "Se", "Pt", "Te", "Se", "Pt", "Te", "Se", "Pt", "Te"], "cell": [[7.799893, 0.0, 0.0], [3.899947, 13.159682, 0.0], [0.0, 0.0, 23.649972]], "positions": [[7.799893, 8.555814, 9.953471], [5.84992, 6.797149, 9.53263], [5.84992, 6.362533, 7.0], [7.799893, 4.603869, 7.420841], [7.799893, 4.169253, 9.953471], [5.84992, 2.410588, 9.53263], [5.84992, 1.975972, 7.0], [7.799893, 0.217308, 7.420841], [3.899947, 8.555814, 9.953471], [9.749867, 6.797149, 9.53263], [1.949973, 6.362533, 7.0], [3.899947, 4.603869, 7.420841], [3.899947, 4.169253, 9.953471], [1.949973, 2.410588, 9.53263], [1.949973, 1.975972, 7.0], [3.899947, 0.217308, 7.420841], [7.799893, 12.942374, 9.953471], [5.84992, 11.18371, 9.53263], [5.84992, 10.749094, 7.0], [7.799893, 8.99043, 7.420841], [3.899947, 12.942374, 9.953471], [9.749867, 11.18371, 9.53263], [9.749867, 10.749094, 7.0], [3.899947, 8.99043, 7.420841], [8.109894, 8.943122, 16.649972], [10.059867, 10.039762, 15.340028], [8.109893, 11.136402, 13.922471], [6.15992, 5.653201, 16.649972], [8.109893, 6.749841, 15.340028], [6.15992, 7.846481, 13.922471], [4.209947, 2.363281, 16.649972], [6.15992, 3.459921, 15.340028], [4.209946, 4.556561, 13.922471], [6.15992, 12.233042, 16.649972], [4.209947, 0.17, 15.340028], [2.259973, 1.26664, 13.922471], [4.209947, 8.943122, 16.649972], [6.15992, 10.039762, 15.340028], [4.209946, 11.136402, 13.922471], [2.259974, 5.653201, 16.649972], [4.209947, 6.749841, 15.340028], [10.059866, 7.846481, 13.922471], [8.109894, 2.363281, 16.649972], [2.259973, 3.459921, 15.340028], [8.109893, 4.556561, 13.922471], [10.059867, 12.233042, 16.649972], [0.31, 0.17, 15.340028], [6.15992, 1.26664, 13.922471]]}, "relaxed": {"symbols": ["Sn", "S", "Sn", "S", "Sn", "S", "Sn", "S", "Sn", "S", "Sn", "S", "Sn", "S", "Sn", "S", "Sn", "S", "Sn", "S", "Sn", "S", "Sn", "S", "Se", "Pt", "Te", "Se", "Pt", "Te", "Se", "Pt", "Te", "Se", "Pt", "Te", "Se", "Pt", "Te", "Se", "Pt", "Te", "Se", "Pt", "Te", "Se", "Pt", "Te"], "cell": [[7.799893, 0.0, 0.0], [3.899947, 13.159682, 0.0], [0.0, 0.0, 23.141237]], "positions": [[7.953905, 8.970114, 9.957229], [6.004156, 7.24646, 9.469636], [6.003809, 6.800421, 6.933092], [7.953936, 5.051125, 7.352037], [7.953237, 4.748366, 9.959939], [6.003579, 2.941358, 9.751059], [6.003834, 2.439547, 7.213937], [7.953988, 0.681839, 7.62293], [4.053954, 8.97013, 9.957218], [9.904108, 7.246457, 9.469634], [2.103852, 6.80042, 6.93309], [4.053993, 5.051129, 7.352028], [4.053302, 4.748363, 9.959928], [2.103627, 2.941367, 9.751066], [2.103879, 2.439567, 7.213942], [4.054032, 0.681847, 7.622933], [7.954168, 13.367301, 10.157825], [6.004434, 11.59676, 9.747079], [6.0044, 11.286339, 7.157707], [7.954357, 9.513899, 7.450712], [4.054222, 13.367303, 10.157822], [9.904377, 11.596765, 9.747069], [9.904335, 11.286336, 7.1577], [4.054408, 9.51391, 7.450703], [7.955837, 8.499035, 15.954756], [9.905888, 9.573692, 14.655043], [7.955909, 10.701095, 13.284593], [6.005818, 5.236803, 16.030959], [7.955835, 6.283961, 14.695066], [6.005965, 7.337523, 13.258545], [4.055695, 1.903593, 16.114694], [6.005835, 2.982077, 14.806625], [4.055882, 4.01652, 13.381583], [6.0057, 11.727475, 16.039891], [4.055851, -0.306447, 14.786489], [2.105909, 0.777465, 13.393957], [4.055896, 8.499031, 15.954759], [6.005946, 9.573693, 14.655041], [4.055962, 10.701089, 13.284604], [2.105874, 5.236799, 16.030956], [4.055892, 6.283964, 14.695061], [9.905902, 7.337526, 13.25855], [7.955651, 1.903596, 16.114697], [2.105891, 2.982078, 14.806614], [7.955822, 4.016515, 13.381589], [9.905639, 11.727474, 16.039893], [0.155908, -0.306447, 14.786499], [6.005865, 0.777463, 13.393971]]}}, "notes_on_the_results": {"warnings": ["One barrier is too near zero for this method to settle the type of alignment."]}, "run_times": ["relaxation in r²SCAN+rVV10, in our DFT code (48 atoms): 386 s on 8 vCPUs (Intel Xeon).", "single point in r²SCAN+rVV10, in our DFT code, 3 runs (24 to 48 atoms): 16 to 57 s each on 8 vCPUs (AMD EPYC, Intel Xeon)."]}